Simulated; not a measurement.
{"formula": "ZnS", "space_group": "P3m1", "property": "elastic stiffness", "method": {"name": "r²SCAN, from the stresses under strains of about 1% with the atoms relaxed, at 0 K", "program": "dft", "known_error": "In our tests of r²SCAN on semiconductors and insulators without moments, the bulk modulus was typically 6% from the measured one (167 crystals), and the shear modulus 4%, mostly too high (57)."}, "notes": ["The constants are the independent ones, in Voigt's notation, with x along a and y in the plane of a and b.", "The first three moduli are a polycrystal's, as Hill's means of Reuss's and Voigt's bounds, and they give the sound speeds and the Debye temperature. The hydrostatic bulk modulus is a single crystal's, in the limit of zero pressure. The minimum conductivity is Cahill's estimate of what vibrations alone would carry in the same solid fully disordered, at high temperature, and isn't the crystal's.", "An elastically stable crystal can still have unstable vibrations.", "The remaining notes are on the crystal's structure and ground state.", "The gap in r²SCAN is typically 20 to 30% too narrow, by our tests."], "structure": {"cell": {"a": 3.811, "c": 74.723}, "sites": [["Zn", "1a", 0, 0, 0], ["Zn", "1a", 0, 0, 0.0834], ["Zn", "1a", 0, 0, 0.2083], ["Zn", "1a", 0, 0, 0.2918], ["Zn", "1a", 0, 0, 0.4167], ["Zn", "1a", 0, 0, 0.5001], ["Zn", "1a", 0, 0, 0.6251], ["Zn", "1a", 0, 0, 0.75], ["Zn", "1a", 0, 0, 0.875], ["Zn", "1b", "1/3", "2/3", 0.0417], ["Zn", "1b", "1/3", "2/3", 0.1667], ["Zn", "1b", "1/3", "2/3", 0.3334], ["Zn", "1b", "1/3", "2/3", 0.4584], ["Zn", "1b", "1/3", "2/3", 0.5834], ["Zn", "1b", "1/3", "2/3", 0.7083], ["Zn", "1b", "1/3", "2/3", 0.7918], ["Zn", "1b", "1/3", "2/3", 0.9167], ["Zn", "1c", "2/3", "1/3", 0.1251], ["Zn", "1c", "2/3", "1/3", 0.25], ["Zn", "1c", "2/3", "1/3", 0.375], ["Zn", "1c", "2/3", "1/3", 0.5418], ["Zn", "1c", "2/3", "1/3", 0.6667], ["Zn", "1c", "2/3", "1/3", 0.8334], ["Zn", "1c", "2/3", "1/3", 0.9584], ["S", "1a", 0, 0, 0.0312], ["S", "1a", 0, 0, 0.1146], ["S", "1a", 0, 0, 0.2396], ["S", "1a", 0, 0, 0.323], ["S", "1a", 0, 0, 0.4479], ["S", "1a", 0, 0, 0.5313], ["S", "1a", 0, 0, 0.6563], ["S", "1a", 0, 0, 0.7813], ["S", "1a", 0, 0, 0.9063], ["S", "1b", "1/3", "2/3", 0.073], ["S", "1b", "1/3", "2/3", 0.1979], ["S", "1b", "1/3", "2/3", 0.3646], ["S", "1b", "1/3", "2/3", 0.4897], ["S", "1b", "1/3", "2/3", 0.6146], ["S", "1b", "1/3", "2/3", 0.7396], ["S", "1b", "1/3", "2/3", 0.823], ["S", "1b", "1/3", "2/3", 0.9479], ["S", "1c", "2/3", "1/3", 0.1563], ["S", "1c", "2/3", "1/3", 0.2813], ["S", "1c", "2/3", "1/3", 0.4063], ["S", "1c", "2/3", "1/3", 0.573], ["S", "1c", "2/3", "1/3", 0.6979], ["S", "1c", "2/3", "1/3", 0.8646], ["S", "1c", "2/3", "1/3", 0.9896]], "relaxed_in": "r²SCAN", "starting_structure": "a calculated one from the Materials Project"}, "values": {"bulk_modulus_GPa": 78.4, "shear_modulus_GPa": 35.7, "young_modulus_GPa": 93.0, "poisson_ratio": 0.3, "elastically_stable": true, "elastic_constants_GPa": {"C11": 130, "C12": 60.0, "C13": 45.1, "C33": 146, "C44": 30.8, "C14": 0.0}, "density_g_per_cm3": 4.13, "hydrostatic_bulk_modulus_GPa": 78.4, "bulk_modulus_bounds_GPa": [78.4, 78.4], "shear_modulus_bounds_GPa": [35.2, 36.3], "universal_anisotropy_index": 0.16, "bulk_over_shear_modulus": 2.19, "young_moduli_along_x_y_z_GPa": [97.3, 97.3, 125], "linear_compressibilities_along_x_y_z_per_TPa": [4.27, 4.27, 4.2], "longitudinal_sound_speed_km_per_s": 5.52, "transverse_sound_speed_km_per_s": 2.94, "mean_sound_speed_km_per_s": 3.29, "debye_temperature_K": 363, "minimum_lattice_thermal_conductivity_W_per_m_K": 0.87}, "measured": ["Measured on ZnS (F-43m): Debye temperature 346 K (from elastic constants, from measured elastic constants).", "Measured on ZnS (phase not stated): Debye temperature 315 K (calorimetric, low-temperature limit).", "Measured on ZnS (cubic, F-43m): Debye temperature 315 K (300 K).", "Measured on ZnS (phase not stated): Poisson's ratio 0.29.", "Measured on ZnS (sphalerite, F-43m): Poisson's ratio 0.29 (CVD material).", "Measured on ZnS (F-43m): Poisson's ratio 0.32 (295 K, Voigt-Reuss-Hill average of measured elastic constants).", "Measured on ZnS (phase not stated): Young's modulus 74.5 GPa.", "Measured on ZnS (phase not stated): Young's modulus 75 GPa (CVD material).", "Measured on ZnS (phase not stated): Young's modulus 75 GPa (polycrystal, CVD).", "Measured on ZnS (cubic, F-43m): bulk modulus 77.1 GPa.", "Measured on ZnS (sphalerite, F-43m): bulk modulus 77.1 GPa (298 K, adiabatic, from single-crystal constants).", "Measured on ZnS (phase not stated): bulk modulus 77.6 GPa.", "Measured on ZnS (α (hexagonal), P63mc): density 4.09 g/cm³ (theoretical density).", "Measured on ZnS (phase not stated): density 4.09 g/cm³ (Irtran 2).", "Measured on ZnS (phase not stated): density 4.05 g/cm³.", "Measured on ZnS (F-43m): longitudinal speed of sound 5.398 km/s (295 K, Voigt-Reuss-Hill average of measured elastic constants).", "Measured on ZnS (β, F-43m): longitudinal speed of sound 5.51 km/s.", "Measured on ZnS (phase not stated): longitudinal speed of sound 5.47 km/s.", "Measured on ZnS (phase not stated): shear modulus 33 GPa (ceramic, 293 K, polycrystal average computed from measured single-crystal data).", "Measured on ZnS (cubic, F-43m): shear modulus 31.5 GPa.", "Measured on ZnS (F-43m): shear modulus 30.9 GPa (isotropic average of measured elastic constants).", "Measured on ZnS (F-43m): transverse speed of sound 2.776 km/s (295 K, Voigt-Reuss-Hill average of measured elastic constants).", "Measured on ZnS (sphalerite, F-43m): transverse speed of sound 2.56 km/s.", "Measured on ZnS (sphalerite, F-43m): transverse speed of sound 2.56 km/s (mean value for mineral)."], "ground_state": {"method": "r²SCAN", "program": "dft", "energy_above_hull_meV_per_atom": 0, "magnetic_order": "none"}, "run_times": {"this_property": ["r²SCAN relaxation in a fixed cell for the elastic constants, 5 runs (48 atoms, 64 k-points): from 51 s (2 steps) to 6.6 min (3 steps) on 16 vCPUs (Intel Xeon), summing to 19 min."]}}